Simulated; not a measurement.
{"formula": "Ag2AuTe3", "space_group": "Immm", "property": "orbital make-up of the electronic states", "method": {"name": "r²SCAN, with Löwdin's projections of the states", "program": "our DFT code", "known_error": "In our tests on 61 crystals, our DFT code and VASP agreed within 0.05 eV on a centre and 1 point on a share nine times in ten, but another choice of orbitals often changes a share by 10 to 60% of itself, and typically moves a centre by 0.1 eV, or by 0.3 for an early metal's d and 0.7 for a metal's p."}, "notes": ["Our DFT code projects the states on free atoms' orbitals, made orthogonal by Löwdin's method, and our own script averages over energy, so counts and shares are approximate.", "A shell's centre is the mean energy of the middle 80% of its filled states, over all its element's atoms, and its marks are the means around their 10% and 90% points. Its count includes its share of the bonds, so a formally empty shell has one too.", "Energies are from the Fermi level, and states are counted down to −12 eV, or −17 for Te 5s and Te 5p. A shell may have gaps between its marks, so its centre is a mean and needn't be a level. Weight in a distant band can pull a mark far out, and the centre too.", "Densities of states are of both spins, and are converged to about 5%, except beside narrow peaks and in dips. Those at the Fermi level are averaged over about 0.1 eV, so beside a steep edge they take in its tail.", "The rest of the states lies in shells that aren't named, such as most elements' outer s, or in no orbital, as between the atoms. Most metals' empty p shells aren't projected on, so their neighbours' counts and shares take in part of that weight.", "These states are calculated without spin–orbit coupling, which would split Au 5d and Te 5p."], "values": {"filled_shells": {"Ag 4d": {"electrons_per_atom": 9.8, "centre_eV": -4.5, "lower_mark_eV": -5.3, "upper_mark_eV": -3.3}, "Au 5d": {"electrons_per_atom": 9.6, "centre_eV": -4.63, "lower_mark_eV": -5.7, "upper_mark_eV": -2.9}, "Te 5s": {"electrons_per_atom": 1.9, "centre_eV": -11.5, "lower_mark_eV": -12.2, "upper_mark_eV": -6.9}, "Te 5p": {"electrons_per_atom": 4.5, "centre_eV": -3.04, "lower_mark_eV": -5.8, "upper_mark_eV": -0.5}}, "states_at_the_fermi_level_per_eV_per_atom": 0.47, "mean_states_per_eV_per_atom_in_ranges_from_the_fermi_level": {"−1.5 to 0 eV": 0.57, "−0.3 to 0 eV": 0.54, "0 to 0.3 eV": 0.45, "0 to 1.5 eV": 0.38}, "shares_at_the_fermi_level_percent": {"Te 5p": 75, "Ag 4d": 9, "Au 5d": 8, "Te 5s": 1, "the rest": 7}, "states_at_the_fermi_level_per_eV_per_atom_of_its_element": {"Ag 4d": 0.13, "Au 5d": 0.22, "Te 5s": 0.013, "Te 5p": 0.71}}, "structure": {"cell": {"a": 4.083, "b": 5.832, "c": 12.372}, "sites": [["Ag", "4i", 0, 0, 0.3332], ["Au", "2a", 0, 0, 0], ["Te", "2d", 0.5, 0, 0.5], ["Te", "4j", 0.5, 0, 0.1592]], "relaxed_in": "r²SCAN", "starting_structure": "a calculated one from the Alexandria database"}, "ground_state": {"method": "r²SCAN", "program": "our DFT code", "energy_above_hull_meV_per_atom": 76, "magnetic_order": "none"}, "notes_on_the_results": {"notes": ["Within 1.5 eV of the Fermi level the density of states, per eV and atom and averaged over about 0.1 eV, is highest (0.61) at −1.10 eV. Within 1.5 eV of the Fermi level it is lowest (0.088) at +1.45 eV."]}, "run_times": {"this_property": ["Our DFT code, r²SCAN single point with density of states (6 atoms, 9×9×9 k-mesh, 17×17×17 k-mesh for the density of states): 33 s on 16 vCPUs (AMD EPYC)."]}}